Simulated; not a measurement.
{"material": "amorphous SiO₂/largely crystalline HfO₂ with an oxide layer of 50% W and 50% Zr", "family": "dipole layers between amorphous silica and largely crystalline hafnia", "design": {"dopant": "W", "codopant": "Zr", "share": 50}, "added_cations_1e14_per_cm2": {"W": 3.63, "Zr": 3.63}, "method": "Learned potentials made this structure. NEP89 quenched the two films, and PET-MAD relaxed them, and then, with every mass set to 25 u, melted the middle of the stack at 5000 K, held it at 3200 K for 4.5 ps, cooled it to 1400 K in 9 ps and then to 100 K, and relaxed it. r²SCAN at 500 eV (PAW, Γ point, dipole correction) then relaxed it for up to 12 steps, towards 0.12 eV/Å. Atoms tagged 0 stayed where the potentials put them, and those tagged 2 moved as one body. The undoped stacks' and crystalline oxides' values were calculated beforehand in the DFT code, with the same PAW files. A threshold shift is the vacuum step of a blank, which is the same stack with a layer of HfO₂, less this stack's.", "check_against_measurements": "This method missed its check: for six elements, differences between mean shifts were 0.32 V off, where 0.25 was allowed and predicting no change gives 0.44. That supports a large change's direction, and not its size. The other quantities are unchecked. No measured shift was compared for W. No measured shift was compared for Zr.", "limits": "There is no silicon channel, gate metal or fixed charge, and the layer was put at the interface by hand. The potentials have no explicit long-range electrostatics. PET-MAD's energies favour large dipoles more than r²SCAN's do, so it probably exaggerates differences between layers. The slab's free faces can set its gap. The melt's height is fixed by an assumed volume for each oxide, which the added thickness mostly repeats.", "note": "This is one small glass. Its step scatters from glass to glass by 0.6 to 1.2 V, depending on the layer, so only the mean of many is a prediction. A state's shares are as the DFT code divides it among the atoms, and another division would give other shares.", "zero_of_the_shifts": "The blank only adds HfO₂ to HfO₂, which should shift nothing, yet its vacuum step lies 0.26 ± 0.05 V from that of the stack with no layer, for an unknown cause. So the zero of these shifts is unsure by about that much, and those from the blank were mostly more negative than the measured ones. This layer's mean shift is negative from the blank and positive from the stack with no layer, so the calculation doesn't show which way it moves a threshold.", "threshold_shift_of_all_cells_V": {"mean": -0.053, "standard_error": 0.065, "cells": 128, "mean_from_the_stack_with_no_layer": 0.211}, "r2SCAN": {"vacuum_step_hafnia_less_silica_eV": -0.618, "slab_gap_eV": 3.319, "highest_filled_state_shares": {"Si": 0.0, "O": 0.95, "Hf": 0.05, "Zr": 0.0, "W": 0.0}, "lowest_empty_state_shares": {"Si": 0.0, "O": 0.38, "Hf": 0.04, "Zr": 0.02, "W": 0.56}, "threshold_shift_V": -1.474, "largest_force_left_eV_per_angstrom": 0.116, "dopants": {"W": {"effective_coordination_number": 4.42, "oxygen_bond_angstrom": 1.828, "share_of_its_oxygens_on_Si": 0.06, "share_of_its_oxygens_on_Hf": 0.61}, "Zr": {"effective_coordination_number": 5.04, "oxygen_bond_angstrom": 2.075, "share_of_its_oxygens_on_Si": 0.16, "share_of_its_oxygens_on_Hf": 0.68}}, "Si_O_Si_bridges": 46, "oxygens_on_one_Si": 4, "O_O_bonds": 0}, "structure_from_the_learned_potentials": {"cell_angstrom": [10.5, 10.5, 30.0], "elements": "Si O Si Si Si O O O O Si O O Si O O O O O Si O O Si O O Si Si O Si O Si O O O O Si O O Si O Si O O O Si Si O Si Si Si O Si O O O Si O O O O O O O O Si O O O O O Si O O O Hf Hf Hf Hf Hf Hf O Hf O Hf O O O O O Hf Hf O O O O Hf O O O Hf O O O O O Hf O O O O Hf Hf Hf Hf O O O O O O O O Hf O Hf O O O Hf O O O O Hf O O O O Hf O Hf O O Hf O Zr O O Zr O O O O O O O O O O W O O O W O O O W O W Zr O Zr", "tags": "1111011000111011111000110010011000100100011110010011110001100100001101111212212111112121222112222111121212112122121122111121122111221122222212221111111111111111111111111111", "positions_angstrom": [[8.784, 8.687, 11.858], [8.559, 10.25, 12.008], [6.115, 7.417, 11.6], [2.261, 7.23, 9.517], [8.864, 7.868, 6.374], [10.176, 1.839, 11.779], [1.553, 5.955, 10.268], [5.533, 2.681, 6.712], [7.373, 4.471, 6.072], [2.384, 2.802, 8.927], [3.248, 8.265, 15.094], [9.306, 3.849, 10.354], [4.904, 4.743, 11.763], [10.433, 10.126, 8.603], [4.176, 9.904, 10.232], [8.672, 1.172, 9.787], [8.947, 8.257, 10.305], [3.324, 1.81, 9.762], [7.907, 7.413, 9.39], [9.747, 3.645, 5.423], [7.304, 3.575, 8.516], [9.928, 2.061, 5.803], [5.952, 5.918, 12.349], [10.015, 8.251, 12.76], [4.35, 5.27, 8.832], [6.373, 3.944, 7.222], [2.402, 8.236, 10.777], [0.784, 9.171, 7.591], [3.167, 4.187, 8.713], [1.805, 5.4, 11.791], [1.049, 3.994, 11.942], [6.188, 0.344, 5.693], [8.029, 0.079, 7.538], [1.421, 7.861, 8.276], [0.131, 3.142, 10.954], [2.064, 2.247, 7.464], [4.922, 0.519, 8.046], [5.996, 1.857, 12.048], [10.311, 8.581, 6.454], [8.949, 4.845, 6.205], [3.718, 6.763, 8.911], [1.159, 6.293, 12.948], [7.433, 7.915, 12.409], [8.561, 4.458, 9.075], [4.578, 0.81, 9.598], [1.906, 10.106, 6.907], [2.13, 1.106, 6.331], [8.73, 1.224, 11.407], [5.07, 1.144, 6.546], [5.334, 5.141, 7.563], [3.546, 9.128, 11.484], [4.784, 8.175, 12.061], [5.754, 1.456, 10.48], [8.036, 5.851, 9.668], [7.746, 10.481, 5.933], [3.649, 1.097, 5.747], [9.071, 6.394, 5.7], [5.167, 4.886, 10.177], [5.262, 3.303, 12.355], [9.815, 1.931, 7.432], [0.899, 1.515, 5.332], [3.169, 9.872, 12.826], [9.45, 4.824, 7.762], [9.256, 0.728, 8.371], [8.181, 7.773, 7.859], [7.981, 8.925, 5.493], [3.392, 5.21, 12.085], [7.592, 2.148, 12.065], [8.751, 1.072, 5.216], [10.334, 6.929, 13.647], [6.405, 7.669, 10.027], [0.974, 2.837, 9.638], [8.628, 1.1, 21.17], [7.067, 9.175, 24.355], [7.258, 5.213, 17.437], [8.817, 6.591, 23.256], [5.315, 1.339, 23.254], [2.395, 2.457, 18.594], [5.315, 6.588, 23.258], [0.383, 8.903, 19.186], [7.184, 10.213, 20.54], [4.142, 0.328, 15.674], [7.484, 8.913, 16.617], [7.04, 3.934, 19.111], [1.814, 10.47, 24.725], [7.224, 6.643, 19.138], [0.07, 5.182, 22.777], [2.733, 3.125, 16.819], [0.066, 9.177, 24.356], [1.815, 6.589, 23.261], [0.063, 10.431, 22.772], [0.341, 6.559, 19.358], [6.047, 5.032, 15.523], [3.564, 10.426, 22.77], [0.066, 3.925, 24.358], [7.067, 2.452, 22.966], [1.814, 2.776, 24.781], [5.346, 3.88, 21.038], [6.968, 5.214, 20.68], [1.882, 6.369, 21.193], [7.874, 6.867, 16.344], [8.817, 8.026, 24.783], [5.313, 6.405, 20.972], [5.315, 10.467, 24.727], [5.096, 7.603, 19.002], [0.067, 7.708, 22.966], [3.323, 6.528, 19.28], [1.549, 0.563, 17.559], [8.814, 10.468, 24.731], [3.589, 5.018, 20.638], [8.817, 1.34, 23.256], [3.566, 9.175, 24.354], [9.064, 7.746, 19.585], [1.816, 8.029, 24.784], [1.857, 3.892, 20.284], [5.611, 8.916, 17.518], [7.068, 10.425, 22.77], [3.565, 7.701, 22.969], [5.316, 1.123, 21.127], [8.555, 8.838, 21.047], [3.976, 3.811, 18.922], [5.588, 2.523, 19.514], [0.066, 2.459, 22.963], [5.418, 0.62, 17.149], [8.847, 6.151, 21.089], [7.067, 7.702, 22.967], [8.813, 5.217, 24.728], [4.357, 4.284, 16.792], [2.131, 8.891, 21.122], [5.294, 5.817, 17.81], [5.316, 2.775, 24.78], [3.562, 5.174, 22.774], [0.192, 5.064, 20.685], [3.978, 1.136, 18.881], [7.064, 5.176, 22.772], [3.565, 2.452, 22.967], [5.314, 5.217, 24.73], [3.565, 3.924, 24.358], [8.818, 2.776, 24.784], [1.813, 1.341, 23.252], [9.282, 5.006, 18.207], [5.316, 8.026, 24.781], [7.066, 3.923, 24.356], [1.816, 5.218, 24.737], [4.714, 9.754, 14.211], [0.536, 4.881, 16.076], [5.543, 2.678, 17.215], [3.638, 10.33, 20.563], [8.977, 6.098, 13.846], [3.319, 8.937, 19.007], [6.655, 0.891, 18.921], [9.6, 9.619, 16.378], [1.823, 1.205, 20.657], [6.919, 0.177, 15.979], [0.358, 2.846, 18.402], [9.442, 0.76, 18.71], [0.481, 7.424, 15.054], [9.495, 3.515, 20.642], [1.825, 7.882, 19.675], [10.032, 1.983, 16.127], [5.436, 9.097, 20.423], [5.587, 0.692, 13.058], [10.32, 0.548, 17.177], [8.34, 3.923, 16.176], [7.986, 9.062, 18.546], [1.892, 7.551, 17.448], [2.154, 7.097, 15.799], [3.142, 5.606, 15.699], [9.97, 3.868, 16.961], [7.053, 6.419, 14.505], [6.236, 8.238, 14.777], [10.28, 1.762, 20.341]]}, "structure_after_r2SCAN": {"cell_angstrom": [10.5, 10.5, 30.0], "elements": "Si O Si Si Si O O O O Si O O Si O O O O O Si O O Si O O Si Si O Si O Si O O O O Si O O Si O Si O O O Si Si O Si Si Si O Si O O O Si O O O O O O O O Si O O O O O Si O O O Hf Hf Hf Hf Hf Hf O Hf O Hf O O O O O Hf Hf O O O O Hf O O O Hf O O O O O Hf O O O O Hf Hf Hf Hf O O O O O O O O Hf O Hf O O O Hf O O O O Hf O O O O Hf O Hf O O Hf O Zr O O Zr O O O O O O O O O O W O O O W O O O W O W Zr O Zr", "tags": "1111011000111011111000110010011000100100011110010011110001100100001101111212212111112121222112222111121212112122121122111121122111221122222212221111111111111111111111111111", "positions_angstrom": [[8.787, 8.805, 11.82], [8.512, 10.359, 11.99], [6.117, 7.496, 11.622], [2.305, 7.319, 9.533], [8.864, 7.868, 6.374], [10.204, 1.918, 11.78], [1.579, 6.11, 10.361], [5.533, 2.681, 6.712], [7.373, 4.471, 6.072], [2.384, 2.802, 8.927], [3.299, 8.777, 15.21], [9.32, 3.91, 10.349], [4.922, 4.862, 11.785], [10.433, 10.126, 8.603], [4.453, 9.987, 10.331], [8.699, 1.218, 9.777], [8.908, 8.325, 10.282], [3.274, 1.743, 9.74], [7.881, 7.444, 9.391], [9.747, 3.645, 5.423], [7.304, 3.575, 8.516], [9.928, 2.061, 5.803], [5.986, 6.01, 12.334], [10.101, 8.435, 12.628], [4.35, 5.27, 8.832], [6.373, 3.944, 7.222], [2.501, 8.441, 10.68], [0.784, 9.171, 7.591], [3.167, 4.187, 8.713], [1.819, 5.53, 11.871], [1.001, 4.151, 11.986], [6.188, 0.344, 5.693], [8.029, 0.079, 7.538], [1.421, 7.861, 8.276], [0.15, 3.246, 10.983], [2.064, 2.247, 7.464], [4.922, 0.519, 8.046], [6.035, 2.033, 11.974], [10.311, 8.581, 6.454], [8.949, 4.845, 6.205], [3.718, 6.763, 8.911], [1.228, 6.457, 13.038], [7.447, 8.026, 12.429], [8.548, 4.485, 9.074], [4.631, 0.883, 9.599], [1.906, 10.106, 6.907], [2.13, 1.106, 6.331], [8.752, 1.327, 11.394], [5.07, 1.144, 6.546], [5.334, 5.141, 7.563], [3.639, 9.252, 11.506], [4.775, 8.207, 12.108], [5.753, 1.72, 10.39], [8.008, 5.879, 9.656], [7.746, 10.481, 5.933], [3.649, 1.097, 5.747], [9.071, 6.394, 5.7], [5.154, 4.928, 10.189], [5.286, 3.43, 12.384], [9.815, 1.931, 7.432], [0.899, 1.515, 5.332], [3.229, 10.058, 12.8], [9.45, 4.824, 7.762], [9.256, 0.728, 8.371], [8.181, 7.773, 7.859], [7.981, 8.925, 5.493], [3.404, 5.296, 12.134], [7.634, 2.306, 11.997], [8.751, 1.072, 5.216], [10.467, 7.256, 13.679], [6.398, 7.726, 10.043], [1.008, 2.929, 9.682], [8.831, 1.812, 21.29], [7.297, 9.873, 24.479], [7.485, 5.892, 17.582], [9.047, 7.289, 23.38], [5.544, 2.038, 23.377], [2.605, 3.135, 18.774], [5.544, 7.287, 23.381], [0.619, 9.62, 19.296], [7.392, 10.926, 20.658], [4.428, 0.877, 15.673], [7.725, 9.595, 16.72], [7.264, 4.613, 19.225], [2.043, 11.168, 24.848], [7.466, 7.313, 19.246], [0.3, 5.881, 22.901], [2.92, 3.789, 16.992], [0.296, 9.876, 24.48], [2.044, 7.288, 23.384], [0.292, 11.13, 22.896], [0.565, 7.268, 19.495], [6.251, 5.64, 15.694], [3.793, 11.125, 22.893], [0.296, 4.624, 24.482], [7.296, 3.151, 23.09], [2.043, 3.474, 24.905], [5.582, 4.571, 21.157], [7.205, 5.895, 20.805], [2.111, 7.073, 21.313], [8.062, 7.527, 16.421], [9.046, 8.725, 24.907], [5.551, 7.098, 21.076], [5.544, 11.166, 24.85], [5.319, 8.278, 19.109], [0.296, 8.406, 23.089], [3.548, 7.22, 19.402], [1.768, 1.254, 17.717], [9.043, 11.167, 24.854], [3.823, 5.712, 20.768], [9.046, 2.038, 23.379], [3.796, 9.874, 24.478], [9.291, 8.466, 19.714], [2.045, 8.728, 24.908], [2.074, 4.592, 20.44], [5.841, 9.586, 17.609], [7.297, 11.124, 22.894], [3.794, 8.4, 23.092], [5.541, 1.814, 21.244], [8.759, 9.553, 21.159], [4.187, 4.49, 19.065], [5.812, 3.199, 19.617], [0.295, 3.158, 23.087], [5.618, 1.261, 17.213], [9.072, 6.864, 21.21], [7.296, 8.4, 23.09], [9.042, 5.916, 24.851], [4.554, 4.939, 16.949], [2.356, 9.583, 21.251], [5.518, 6.487, 17.946], [5.545, 3.474, 24.904], [3.791, 5.873, 22.898], [0.415, 5.775, 20.818], [4.19, 1.806, 19.002], [7.293, 5.874, 22.896], [3.794, 3.151, 23.09], [5.543, 5.915, 24.854], [3.794, 4.622, 24.481], [9.047, 3.475, 24.907], [2.042, 2.04, 23.376], [9.533, 5.688, 18.357], [5.546, 8.725, 24.904], [7.295, 4.622, 24.479], [2.045, 5.917, 24.86], [4.736, 10.115, 14.273], [0.812, 5.639, 16.242], [5.72, 3.324, 17.327], [3.868, 11.019, 20.679], [9.098, 6.496, 14.011], [3.501, 9.622, 19.077], [6.858, 1.564, 19.026], [9.856, 10.292, 16.51], [2.056, 1.899, 20.784], [7.225, 0.893, 16.192], [0.567, 3.565, 18.567], [9.67, 1.453, 18.861], [0.636, 7.953, 14.98], [9.698, 4.23, 20.792], [2.048, 8.593, 19.797], [10.28, 2.693, 16.288], [5.64, 9.796, 20.513], [5.652, 0.844, 12.953], [10.543, 1.232, 17.325], [8.612, 4.626, 16.32], [8.211, 9.726, 18.63], [2.002, 8.068, 17.525], [2.226, 7.56, 15.889], [3.361, 6.173, 15.771], [10.232, 4.575, 17.106], [7.218, 6.998, 14.644], [6.384, 8.844, 14.837], [10.489, 2.483, 20.498]]}, "run_times": ["melt and quench of 2 cells with the learned potential PET-MAD, 64 runs (172 atoms): 2,809 to 6,011 s each on 4 vCPUs (AMD EPYC, Intel Xeon).", "r²SCAN relaxation, 128 runs (172 atoms): 131 to 934 s each on 16 vCPUs (AMD EPYC, Intel Xeon).", "HSE06 single point, 4 runs (172 atoms): 763 to 1,164 s each on 16 vCPUs (Intel Xeon)."]}